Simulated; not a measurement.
{"formula": "ErIr3B2", "space_group": "P6/mmm", "property": "orbital make-up of the electronic states", "method": {"name": "r²SCAN, with Löwdin's projections of the states", "program": "our DFT code", "known_error": "In our tests on 61 crystals, our DFT code and VASP agreed within 0.05 eV on a centre and 1 point on a share nine times in ten, but another choice of orbitals often changes a share by 10 to 60% of itself, and typically moves a centre by 0.1 eV, or by 0.3 for an early metal's d and 0.7 for a metal's p."}, "notes": ["Our DFT code projects the states on free atoms' orbitals, made orthogonal by Löwdin's method, and our own script averages over energy, so counts and shares are approximate.", "A shell's centre is the mean energy of the middle 80% of its filled states, over all its element's atoms, and its marks are the means around their 10% and 90% points. Its count includes its share of the bonds, so a formally empty shell has one too.", "Energies are from the Fermi level, and states are counted down to −12 eV, or −17 for Er 5d and B 2p. A shell may have gaps between its marks, so its centre is a mean and needn't be a level. Weight in a distant band can pull a mark far out, and the centre too.", "Densities of states are of both spins, and are converged to about 5%, except beside narrow peaks and in dips. Those at the Fermi level are averaged over about 0.1 eV, so beside a steep edge they take in its tail.", "The rest of the states lies in shells that aren't named, such as most elements' outer s, or in no orbital, as between the atoms. Most metals' empty p shells aren't projected on, so their neighbours' counts and shares take in part of that weight.", "The d shell of Er is wide enough to take in part of the neighbours' states, so its weight in the filled states and at the Fermi level can be too high.", "These states are calculated without spin–orbit coupling, which would split Ir 5d.", "The remaining notes are on the crystal's structure and ground state.", "Er is calculated as trivalent, with its 4f electrons held in the core, so their moment and levels are left out. Its PAW file is pslibrary's, regenerated with an added f projector that was set by agreement with VASP.", "The ground state's values with spin–orbit coupling are our DFT code's without it, plus the changes that VASP finds in r²SCAN, since our DFT code can't add it with our PAW files that hold 4f electrons in the core."], "structure": {"cell": {"a": 5.426, "c": 3.115}, "sites": [["Er", "1a", 0, 0, 0], ["Ir", "3g", 0.5, 0, 0.5], ["B", "2c", "1/3", "2/3", 0]], "relaxed_in": "r²SCAN", "starting_structure": "a calculated one from the Materials Project"}, "values": {"filled_shells": {"Er 5d": {"electrons_per_atom": 2.1, "centre_eV": -3.36, "lower_mark_eV": -7.6, "upper_mark_eV": -0.7}, "Ir 5d": {"electrons_per_atom": 7.8, "centre_eV": -3.78, "lower_mark_eV": -7.1, "upper_mark_eV": -1.3}, "B 2p": {"electrons_per_atom": 2.5, "centre_eV": -5.16, "lower_mark_eV": -8.0, "upper_mark_eV": -1.6}}, "states_at_the_fermi_level_per_eV_per_atom": 0.28, "mean_states_per_eV_per_atom_in_ranges_from_the_fermi_level": {"−1.5 to 0 eV": 0.45, "−0.3 to 0 eV": 0.27, "0 to 0.3 eV": 0.28, "0 to 1.5 eV": 0.3}, "shares_at_the_fermi_level_percent": {"Ir 5d": 60, "B 2p": 15, "Er 5d": 11, "the rest": 14}, "states_at_the_fermi_level_per_eV_per_atom_of_its_element": {"Er 5d": 0.18, "Ir 5d": 0.33, "B 2p": 0.13}}, "ground_state": {"method": "r²SCAN", "program": "our DFT code", "energy_above_hull_meV_per_atom": 5, "magnetic_order_without_4f_moments": "none"}, "notes_on_the_results": {"notes": ["Within 1.5 eV of the Fermi level the density of states, per eV and atom and averaged over about 0.1 eV, is highest (0.80) at −1.45 eV. Within 1.5 eV of the Fermi level it is lowest (0.26) at −0.25 eV."]}, "run_times": {"this_property": ["Our DFT code, r²SCAN single point with density of states (6 atoms, 704 k-points, 4,116-point k-mesh for the density of states): 19 s on 4 vCPUs (AMD EPYC)."]}}